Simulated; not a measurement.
{"formula": "BiIn3S4", "space_group": "Cc", "property": "orbital make-up of the electronic states", "method": {"name": "r²SCAN+rVV10, with Löwdin's projections of the states", "program": "our DFT code", "known_error": "In our tests on 61 crystals, our DFT code and VASP agreed within 0.05 eV on a centre and 1 point on a share nine times in ten, but another choice of orbitals often changes a share by 10 to 60% of itself, and typically moves a centre by 0.1 eV, or by 0.3 for an early metal's d and 0.7 for a metal's p."}, "notes": ["Our DFT code projects the states on free atoms' orbitals, made orthogonal by Löwdin's method, and our own script averages over energy, so counts and shares are approximate.", "A shell's centre is the mean energy of the middle 80% of its filled states, over all its element's atoms, and its marks are the means around their 10% and 90% points. Its count includes its share of the bonds, so a formally empty shell has one too.", "Energies are from the valence-band top, and states are counted down to −17 eV. A shell may have gaps between its marks, so its centre is a mean and needn't be a level. Weight in a distant band can pull a mark far out, and the centre too.", "The shares of the highest filled and the lowest empty state are means over any states that are degenerate with them. Those within 0.3 eV can differ, since a flatter band nearby can outweigh that state.", "The rest of the states lies in shells that aren't named, such as most elements' outer s, or in no orbital, as between the atoms.", "These states are calculated without spin–orbit coupling, which would split Bi 6p and In 5p, and could mix or swap the make-up of the band edges.", "The remaining notes are on the crystal's structure and ground state.", "The ground state's two gaps alone don't show whether spin–orbit coupling has inverted the bands.", "Without spin–orbit coupling, the gap in r²SCAN+rVV10 of a compound of Pb, Bi or Po can be far wider than the real one, as it is in PbTe and Bi₂Te₃.", "With spin–orbit coupling a gap in r²SCAN+rVV10 is usually too narrow, unless the bands are inverted, so it needn't be nearer the real one than the gap without."], "values": {"filled_shells": {"Bi 6s": {"electrons_per_atom": 1.8, "centre_eV": -9.97, "lower_mark_eV": -12.4, "upper_mark_eV": -4.7}, "Bi 6p": {"electrons_per_atom": 2.8, "centre_eV": -2.26, "lower_mark_eV": -6.5, "upper_mark_eV": -0.3}, "In 5s": {"electrons_per_atom": 1.1, "centre_eV": -5.39, "lower_mark_eV": -11.4, "upper_mark_eV": -1.4}, "In 5p": {"electrons_per_atom": 1.5, "centre_eV": null, "lower_mark_eV": null, "upper_mark_eV": -1.0}, "S 3p": {"electrons_per_atom": 4.6, "centre_eV": -2.71, "lower_mark_eV": -5.4, "upper_mark_eV": -0.8}}, "shares_within_0.3_eV_of_the_valence_band_top_percent": {"S 3p": 54, "Bi 6p": 24, "In 5p": 10, "In 5s": 7, "Bi 6s": 1, "the rest": 3}, "shares_within_0.3_eV_of_the_conduction_band_bottom_percent": {"In 5s": 38, "S 3p": 18, "Bi 6p": 14, "In 5p": 13, "Bi 6s": 2, "the rest": 15}, "shares_of_the_highest_filled_state_percent": {"S 3p": 53, "Bi 6p": 25, "In 5p": 11, "In 5s": 7, "Bi 6s": 1, "the rest": 3}, "shares_of_the_lowest_empty_state_percent": {"In 5s": 43, "S 3p": 15, "In 5p": 12, "Bi 6p": 12, "Bi 6s": 2, "the rest": 16}}, "structure": {"cell": {"a": 13.401, "b": 7.148, "c": 8.696, "beta": 102.54}, "sites": [["Bi", "4a", 0, 0.0901, 0], ["In", "4a", 0.0297, 0.3911, 0.7802], ["In", "4a", 0.278, 0.0822, 0.6333], ["In", "4a", 0.3022, 0.3843, 0.287], ["S", "4a", 0.1734, 0.3974, 0.6315], ["S", "4a", 0.1995, 0.0974, 0.3321], ["S", "4a", 0.3701, 0.2204, 0.0705], ["S", "4a", 0.453, 0.2276, 0.7365]], "relaxed_in": "r²SCAN+rVV10", "starting_structure": "a calculated one from the Alexandria database"}, "ground_state": {"method": "r²SCAN+rVV10", "program": "our DFT code", "energy_above_hull_meV_per_atom": 118, "magnetic_order": "none"}, "notes_on_the_results": {"notes": ["Part of In 5p lies far down, among the s bands, which pull its lower mark down to −13.0 eV, and can pull its centre too, which comes out at −5.41 eV, so neither is given as a value."]}, "run_times": {"this_property": ["Our DFT code, r²SCAN+rVV10 single point with density of states (16 atoms, 100 k-points, 567-point k-mesh for the density of states): 81 s on 16 vCPUs (AMD EPYC)."]}}